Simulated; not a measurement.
{"formula": "Sc2RuGa3", "space_group": "P6_3/mmc", "property": "electric field gradients and quadrupole couplings", "method": {"name": "r²SCAN", "program": "dft", "known_error": "These runs use the DFT code's usual PAW data, as the ground state did."}, "notes": ["The gradients are for atoms at rest. Vzz is the tensor's principal value of largest size. A coupling is the size of eQVzz/h, for the isotope's tabulated quadrupole moment Q (Stone, IAEA, INDC(NDS)-0833, 2021).", "The gradients are those of the magnetic state, whose order, uneven filling of the orbitals or slight distortion can give a site a gradient or an asymmetry that the structure's symmetry forbids. Where it makes a site's atoms differ, the largest is given. An NQR line leaves out the hyperfine field of that order, which would split it."], "caution": "Some of these results are doubtful; see the notes after them.", "structure": {"cell": {"a": 5.226, "c": 8.439}, "sites": [["Sc", "4f", "1/3", "2/3", 0.0529], ["Ru", "2a", 0, 0, 0], ["Ga", "6h", 0.8328, 0.6656, 0.25]], "relaxed_in": "r²SCAN", "starting_structure": "a calculated one from the Alexandria database"}, "values": {"sites": {"Sc": {"Vzz_1e21_V_per_m2": 2.24, "asymmetry": 0.0, "isotope": "45Sc", "quadrupole_coupling_size_MHz": 11.9, "highest_NQR_line_MHz": 2.55}, "Ru": {"Vzz_1e21_V_per_m2": 0.4, "asymmetry": 0.0, "isotope": "101Ru", "quadrupole_coupling_size_MHz": 4.5, "highest_NQR_line_MHz": 1.35}, "Ga": {"Vzz_1e21_V_per_m2": -8.82, "asymmetry": 0.14, "Vzz_axis": "along c", "isotope": "69Ga", "quadrupole_coupling_size_MHz": 36.5, "highest_NQR_line_MHz": 18.3}}}, "ground_state": {"method": "r²SCAN", "program": "dft", "energy_above_hull_meV_per_atom": 0, "magnetic_order": "ferromagnetic", "kind_of_order_is_decided_in_this_method": false}, "notes_on_the_results": {"notes": ["By Löwdin's projections in the DFT code, Ga's p orbital along the axis of Vzz holds 1.00 electrons, and the two across it 0.76 each on average. These counts move charge from anions to cations, so they compare only between sites with like neighbours, and to about 0.03 electron. In our tests such counts followed large changes of a gradient, but not always those of about 10%.", "At Sc and Ru, a coarser mesh of k-points may change the gradient by up to a quarter, or by 0.04 × 10²¹ V/m² where it is small.", "The remaining notes are on the crystal's structure and ground state.", "The magnetic order is undecided, since the lowest states are too close to rank with confidence. DFT often gives a metal weak moments that the real one lacks, so this one's may not be real."]}, "run_times": {"this_property": ["r²SCAN single point with electric field gradients (12 atoms, 1,152 k-points, spin-polarised): 1.9 min on 4 vCPUs (Intel Xeon).", "r²SCAN single point with electric field gradients on a coarser k-mesh as a check (12 atoms, 600 k-points, spin-polarised): 2.2 min on 4 vCPUs (Intel Xeon).", "r²SCAN single point, 2 runs (12 atoms, 600 k-points, spin-polarised): 31 to 37 s each on 16 vCPUs (AMD EPYC).", "Together these used 35 vCPU-minutes."]}}